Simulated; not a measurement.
{"formula": "Mn2RhGe", "space_group": "F-43m", "property": "plasma frequency and Fermi velocity", "method": {"name": "r²SCAN", "program": "The DFT code and BoltzTraP2 26.3.1", "known_error": "In our tests on 28 metals, its plasma frequencies missed the measured ones by 13% in the median and were mostly too high, most of all in the magnets Fe and FeSn, at 1.7 and 2.6 times the measured."}, "notes": ["BoltzTraP2 interpolated the bands from 120 irreducible k-points. The sums over the Fermi surface are at 300 K, without spin–orbit coupling. The plasma frequency is Drude's, unscreened. All electrons are taken to have one mean free path λ, which isn't calculated. Correlations that make electrons heavier are left out.", "These are the figures of the magnetic order that is given, and can change much with that order.", "The remaining notes are on the crystal's structure and ground state.", "r²SCAN can give a metal moments that are too large, or that the real one lacks, and can choose the wrong order.", "r²SCAN's large moments on Mn made several metals' volumes over 5% too large in our tests."], "caution": "The crystal's structure or ground state is in some doubt; see the notes after the results.", "structure": {"cell": {"a": 6.07}, "sites": [["Mn", "4a", 0, 0, 0], ["Mn", "4c", 0.25, 0.25, 0.25], ["Rh", "4b", 0.5, 0.5, 0.5], ["Ge", "4d", 0.75, 0.75, 0.75]], "relaxed_in": "r²SCAN", "starting_structure": "a calculated one from the Open Quantum Materials Database"}, "values": {"plasma_frequency_eV": 4.37, "rms_fermi_velocity_1e5_m_per_s": 5.01, "resistivity_times_mean_free_path_1e-16_ohm_m2": 13.1, "spin_polarisation_of_current_percent": -12}, "ground_state": {"method": "r²SCAN", "program": "dft", "energy_above_hull_meV_per_atom": 72, "magnetic_order": "ferrimagnetic", "kind_of_order_is_decided_in_this_method": false}, "notes_on_the_results": {"notes": ["The mean plasma frequency is 2.91 eV for the majority spin and 3.27 eV for the minority spin, which add in squares. In these sums the two spins have 0.15 and 0.26 states per eV and atom, with root-mean-square velocities of 5.52 and 4.69 × 10⁵ m/s. With one relaxation time, the current's spin polarisation is 12%, in favour of the minority spin.", "The remaining notes are on the crystal's structure and ground state.", "The magnetic order is undecided, since the lowest states are too close to rank with confidence."]}, "run_times": {"this_property": ["r²SCAN single point with band energies, 3 runs (4 atoms, 16×16×16 k-mesh, spin-polarised): from 28 s (bands at 56 k-points) to 42 s (bands at 320 k-points) on 4 vCPUs (AMD EPYC), summing to 1.7 min.", "BoltzTraP2, band interpolation and Boltzmann transport, 2 runs (4 atoms, 7 bands): 10 s (120 irreducible k-points) and 11 s (56 irreducible k-points) on 4 vCPUs (AMD EPYC).", "Together these used 8.2 vCPU-minutes."]}}